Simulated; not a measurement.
{"step": "SiF3N(CH3)2* → SiF2N(CH3)2* + F*", "face": "CoSi₂(110)", "about": "Part of a network of reactions for the thermal atomic layer deposition of CoSi2 on itself. The slab was cut from the crystal at rev-vdW-DF2's lattice (a = 5.349 Å), and is 7.6 Å thick, with its lowest 60% of atoms held and Co and Si outermost. In rev-vdW-DF2 its surface energy is 16% above that of the lowest face that was tried, (111), at chemical potentials midway between those of the film's equilibria with its two neighbouring solids. In rev-vdW-DF2's tests of this slab with Cl, CO and an adatom, a finer k-mesh than the energies' moved an energy of adsorption by up to 0.03 eV (1.8%), a wider cell (where the site was the same) by 0.02 eV (1.3%), and more held layers by 0.03 eV (1.8%), where the percentages are of those energies' mean size.", "method": "Plane-wave PAW DFT in our DFT code. rev-vdW-DF2 made the structures and vibrations, from starts that learned potentials proposed, and r²SCAN+rVV10, optB88-vdW and RPBE are single points on those structures. optB88-vdW is close kin to rev-vdW-DF2, so their agreement shows little, and RPBE has no dispersion, so it binds large fragments too weakly. A star marks what is adsorbed. Each fragment is alone in its cell on a clean face, where a film that grows is crowded and rough. Energies are electronic, with no zero-point energy unless they say so. The slab is Co30Si60, with its lowest 54 atoms held, in a cell of 1.21 nm² by 25 Å, with a dipole correction. Its k-mesh is 2×2 shifted for structures and 3×3 shifted for energies, which are extrapolated from a Gaussian smearing of 0.2 eV. Each energy had a search for lower electronic states. rev-vdW-DF2's also tested for a magnet, and the other methods have spin only where it found one. Wavenumbers are with the slab held still, so by the reduced mass the stretch of a bond to one of its atoms is too low, by up to about half where that atom is much the lighter. Reactants and products are each at their lowest found, and apart, from runs that aren't among those timed here. For a metal complex that any cycle doses, a whole silane, H2, O2, O3 and N2O, that is only among the forms in which it lands from the gas. Free molecules and solids were relaxed in rev-vdW-DF2 too, in cells and meshes of their own, and each method has one cutoff for them and the slab. Atoms count as bonded within 1.22 times the sum of their covalent radii plus 0.1 Å, and hollows of different stacking aren't told apart.", "search": "The learned potential PET-MAD began 18 scans and 40 guesses with the bonds half made, and refined the lowest, which it also tried at 24 other places. Another learned potential climbed from 32 copies of the lowest tops. DFT tried 2 of the lowest paths, and a lower one may exist. Moves between sites and conformers are taken to be faster than the step. One calculator jumped between all these structures, which is the likely cause of any warning on its trajectory's energy.", "known_errors": ["Against 15 barriers of small molecules on Ru, Rh, Ir and NiAl, derived from measurements (three are those of functionals that match molecular beams, one of them RPBE), the mean absolute error was 0.41 eV (46% of the mean size) in rev-vdW-DF2, 0.50 (55%) in r²SCAN+rVV10, 0.35 (39%) in optB88-vdW and 0.16 (18%) in RPBE. On average rev-vdW-DF2 put the 7 from the gas 0.56 eV (77%) too low, the 5 splittings on the surface 0.29 eV (31%) too low and the 3 recombinations 0.28 eV (22%) too high. In rev-vdW-DF2, 29 differences between them of over 0.2 eV (0.87 on average) were 58% off, and 86% had the right sign. So rev-vdW-DF2 missed our pass mark (0.2 eV and 25%, with differences under 50% off and 85% right in sign). RPBE met it. Trends between faces are barely tested. No measured case had a halogen, a precursor or a large ligand, or was on Mo or a silicide.", "A random 162 steps were searched again on PET-MAD alone, about three times as hard and from another seed. In rev-vdW-DF2 its top was over 0.1 eV lower (about 14% of a typical barrier) in 24, and that much higher in 11. Only 10 of the lower ones were converged saddles that lead to the products, and those were at most 0.5 eV lower.", "As a test of the program alone, VASP made r²SCAN+rVV10 single points on the same structures for 1099 steps of smaller fragments without spin. Its barriers differed from our DFT code's by a mean 0.004 eV (0.6% of their mean size), and by at most 0.03."], "outcome": "The top is a saddle that was converged on DFT's forces, with a negative curvature along its mode. DFT relaxations from its two sides gave the structures before and after it. Those could stop at 0.05 eV/Å, so either may be a shelf and no true minimum. The saddle's mode hardly changes the reacting Si–F distance, so it's mainly another motion, such as a turn, a slide or an approach to the slab.", "top_above_the_reactants_eV": {"rev-vdW-DF2": 0.56, "r²SCAN+rVV10": 0.57, "optB88-vdW": 0.63, "RPBE": 0.77, "range": "0.21 eV, 33% of their mean size (0.07 eV without RPBE)"}, "top_above_the_free_molecule_eV": {"rev-vdW-DF2": -0.02, "r²SCAN+rVV10": -0.17, "optB88-vdW": -0.06, "RPBE": 1.17, "range": "1.34 eV, 377% of their mean size (0.15 eV without RPBE)", "signs": "differ, but only by RPBE's"}, "reaction_energy_eV": {"rev-vdW-DF2": -0.56, "r²SCAN+rVV10": -0.6, "optB88-vdW": -0.48, "RPBE": -0.32, "range": "0.28 eV, 57% of their mean size (0.12 eV without RPBE)", "signs": "agree"}, "rates": {"about": "By transition-state theory, at kT/h over the highest in free energy of the top and the two sides, with no tunnelling, diffusion or count of equivalent paths. Where two fragments meet, a constant is per site, and is to be multiplied by both coverages. The adsorbate's atoms vibrate harmonically on a rigid slab, with imaginary modes and those under 50 cm⁻¹ raised to that, which understates the entropy of what is loosely bound.", "°C": [200, 300, 400], "forward": {"rev-vdW-DF2_zero_point_change_to_the_top_eV": -0.03, "rev-vdW-DF2_prefactor_over_the_top_at_300_°C_per_s": "6.7e+11", "log10_rate_constant_per_s": {"rev-vdW-DF2": [6.1, 7.1, 7.9], "r²SCAN+rVV10": [6.0, 7.0, 7.7], "optB88-vdW": [5.4, 6.5, 7.3], "RPBE": [3.9, 5.3, 6.3], "range": [2.2, 1.8, 1.6], "range_without_RPBE": [0.7, 0.6, 0.6]}}, "backward": {"rev-vdW-DF2_zero_point_change_to_the_top_eV": 0.01, "rev-vdW-DF2_prefactor_over_the_top_at_300_°C_per_s": "2.3e+12", "log10_rate_constant_per_s": {"rev-vdW-DF2": [0.4, 2.5, 3.9], "r²SCAN+rVV10": [-0.2, 2.0, 3.5], "optB88-vdW": [0.5, 2.5, 4.0], "RPBE": [0.6, 2.7, 4.1], "range": [0.8, 0.7, 0.6], "range_without_RPBE": [0.7, 0.5, 0.5]}}, "from_the_gas": {"about": "Of an ideal gas that is trapped at every collision, and then either leaves or takes this step, on 15 sites a nm².", "collisions_per_site_and_s_at_10_Pa": [7100.0, 6500.0, 6000.0], "log10_chance_per_collision": {"rev-vdW-DF2": [-6.3, -6.2, -6.0], "r²SCAN+rVV10": [-4.7, -4.8, -4.9], "optB88-vdW": [-5.9, -5.9, -5.8], "RPBE": [-19.0, -16.7, -15.0], "range": [14.3, 11.9, 10.1], "range_without_RPBE": [1.6, 1.4, 1.1]}}}, "in_rev-vdW-DF2": {"apart": {"SiF3N(CH3)2*": "no bond to the slab", "SiF2N(CH3)2*": "N to 1 Si; Si to 1 Co and 1 Si", "F*": "F to 1 Si"}, "along_the_path": {"before": {"eV_against_the_top_on_the_structures_mesh": -0.55, "parting_Si10–F11_Å": 1.58, "bonded": "no bond to the slab"}, "top": {"eV_against_the_top_on_the_structures_mesh": 0.0, "parting_Si10–F11_Å": 1.73, "bonded": "N to 1 Co; Si to 1 Co and 1 Si; F to 1 Si"}, "after": {"eV_against_the_top_on_the_structures_mesh": -0.79, "parting_Si10–F11_Å": 3.0, "bonded": "Si to 1 Co; F to 1 Si"}}, "at_the_top": {"bonds_to_the_slab_Å": {"N5–Co(s)": [2.12], "Si10–Co(s)": [2.4], "Si10–Si(s)": [2.76], "F11–Si(s)": [2.28]}, "own_bonds_Å": {"C1–N5": 1.48, "N5–C6": 1.48, "N5–Si10": 1.82, "Si10–F11": 1.73, "Si10–F12": 1.61, "Si10–F13": 1.61}, "bader_charge_e": -0.33, "bader_charges_e": {"C1": 0.31, "N5": -1.31, "C6": 0.31, "Si10": 2.81, "F11": -0.87, "F12": -0.85, "F13": -0.85}, "work_function_eV": {"clean": 5.09, "with_it": 5.01}, "d_band_centre_of_the_bonded_atoms_when_clean_eV": -1.17, "largest_move_of_a_slab_atom_Å": 0.35, "wavenumbers_cm-1": "44i 49 68 85 87 150 193 218 232 259 266 308 322 329 353 430 455 520 632 772 877 905 1014 1074 1109 1128 1213 1389 1413 1418 1428 1435 1446 2913 2918 2973 2977 3028 3042", "structure_Å": "C1 0.00 0.00 2.93; H2 -0.02 0.06 4.03; H3 0.66 0.78 2.53; H4 0.40 -0.98 2.65; N5 -1.37 0.19 2.41; C6 -1.91 1.44 2.97; H7 -1.97 1.35 4.07; H8 -1.25 2.29 2.72; H9 -2.92 1.65 2.59; Si10 -2.49 -1.24 2.36; F11 -3.41 -2.59 1.78; F12 -1.63 -2.20 3.33; F13 -3.75 -0.61 3.13; Co(s) -1.63 -0.26 0.35; Si(s) -2.12 -2.45 -0.09"}}, "notes": ["SiF3N(CH3)2* is taken as it lands from the gas, with no full bond from its Si to the slab. A form with one may be much lower, and may be the one in which it lands on another face.", "In RPBE the reactant lies above the free molecule at this structure, so that method's rates here mean little."], "run_times": ["a search for a fragment's poses with the learned potential PET-MAD (103 atoms): 1,167 s on 16 vCPUs (AMD EPYC).", "a search for a step's saddles with the learned potential PET-MAD (103 atoms): 2,202 s on 16 vCPUs (AMD EPYC).", "rev-vdW-DF2 search for a saddle and its ends in our DFT code, with the learned potential PET-MAD choosing the steps, 2 runs (103 atoms): 1,687 to 2,886 s each on 16 vCPUs (Intel Xeon).", "rev-vdW-DF2 relaxation of a slab in our DFT code (90 atoms): 25 s on 16 vCPUs (AMD EPYC).", "rev-vdW-DF2 single point on a slab in our DFT code, with a search for lower electronic states, 3 runs (90 to 103 atoms): 59 to 470 s each on 16 vCPUs (AMD EPYC, Intel Xeon).", "r²SCAN+rVV10 single point on a slab in our DFT code, with a search for lower electronic states, 2 runs (90 to 103 atoms): 132 to 181 s each on 16 vCPUs (AMD EPYC).", "optB88-vdW single point on a slab in our DFT code, with a search for lower electronic states, 2 runs (90 to 103 atoms): 50 to 154 s each on 16 vCPUs (AMD EPYC, Intel Xeon).", "RPBE single point on a slab in our DFT code, with a search for lower electronic states, 2 runs (90 to 103 atoms): 38 to 53 s each on 16 vCPUs (AMD EPYC, Intel Xeon).", "searches for saddles and their ends with a learned potential, and not DFT (103 atoms): 23 s on one shared H100.", "rev-vdW-DF2 force constants of an adsorbate by finite differences in our DFT code, 3 runs (103 atoms): 596 to 1,491 s each on 16 vCPUs (AMD EPYC, Intel Xeon)."]}